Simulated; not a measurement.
{"formula": "CsLiSeO4", "space_group": "P31c", "property": "electric field gradients and quadrupole couplings", "method": {"name": "r²SCAN", "program": "dft", "known_error": "In our tests on 74 crystals, 83 quadrupole couplings of various elements lay typically 10% from the measured ones, and within 25% four times in five, though small ones can be far off."}, "notes": ["The gradients are for atoms at rest. Vzz is the tensor's principal value of largest size. A coupling is the size of eQVzz/h, for the isotope's tabulated quadrupole moment Q (Stone, IAEA, INDC(NDS)-0833, 2021). A site's number counts its element's sites in the structure's order.", "The remaining notes are on the crystal's structure and ground state.", "The gap in r²SCAN is typically 20 to 30% too narrow, by our tests."], "values": {"sites": {"Cs": {"Vzz_1e21_V_per_m2": -1.96, "asymmetry": 0.0, "isotope": "133Cs", "quadrupole_coupling_size_MHz": 0.162, "highest_NQR_line_MHz": 0.035}, "Li": {"Vzz_1e21_V_per_m2": 0.044, "asymmetry": 0.0, "Vzz_axis": "along c (towards a neighbouring O)", "isotope": "7Li", "quadrupole_coupling_size_MHz": 0.042, "highest_NQR_line_MHz": 0.021}, "Se": {"Vzz_1e21_V_per_m2": 0.36, "asymmetry": 0.0}, "O1": {"Vzz_1e21_V_per_m2": 17.0, "asymmetry": 0.0, "isotope": "17O", "quadrupole_coupling_size_MHz": 10.5, "highest_NQR_line_MHz": 3.15}, "O2": {"Vzz_1e21_V_per_m2": 17.1, "asymmetry": 0.03, "isotope": "17O", "quadrupole_coupling_size_MHz": 10.6, "highest_NQR_line_MHz": 3.17}}}, "structure": {"cell": {"a": 5.565, "c": 9.365}, "sites": [["Cs", "2a", 0, 0, 0], ["Li", "2b", "1/3", "2/3", 0.1808], ["Se", "2b", "1/3", "2/3", 0.7941], ["O", "2b", "1/3", "2/3", 0.9697], ["O", "6c", 0.0347, 0.411, 0.7374]], "relaxed_in": "r²SCAN", "starting_structure": "a calculated one, made by putting other elements into a structure from the Materials Project or the Crystallography Open Database and relaxing it with the learned potential PET-OMat"}, "ground_state": {"method": "r²SCAN", "program": "dft", "energy_above_hull_meV_per_atom": 0, "magnetic_order": "none"}, "run_times": {"this_property": ["r²SCAN single point with electric field gradients (14 atoms, 196 k-points): 27 s on 4 vCPUs (Intel Xeon)."]}}